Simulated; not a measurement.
{"formula": "Y4FePd", "space_group": "C2/c", "property": "relaxed structure and formation energy", "method": {"name": "r²SCAN", "program": "dft", "known_error": "On magnetic metals in our tests, it missed measured formation enthalpies by 0.08 eV per atom and volumes by 2% on average. Its competing phases and elements may have used any of our builds. Put on one zero, their energies agreed within 0.13 meV per atom in nine of ten, but about one magnetic run in fifty ended in another state."}, "notes": ["A learned potential took the relaxation's first steps, and DFT finished it. No distortion of lower symmetry was looked for, except any that an order of spins or orbitals brings, so the crystal may be unstable against one.", "The hull is built from a list of measured and predicted phases of these elements, in the same method. Most of those were relaxed by a learned potential and then loosely by DFT, which in a few left the potential's cell as it was.", "In our tests the cohesive energies of 22 transition metals missed by 0.4 eV per atom on average, and a compound carries its elements' errors in proportion.", "The states at the Fermi level are averaged over about 0.1 eV.", "A label such as Y1 counts that element's sites, in the structure's order.", "Our list of phases has no other structure of this formula, so none was compared.", "r²SCAN puts the magnetic metals Cr, Fe and Co too low in energy beside many of their compounds, so one that has been made can seem unstable, most of all where that element is among its competing phases. In our tests, the formation energies of CoSb, Co₂P, Zr₂Co, HfCo₂, FeGe, FeSi and Cr₃Si lay about 0.1 to 0.2 eV per atom above measured ones, but those of Pt's alloys with Cr or Fe (CrPt₃, FePt, FePt₃ and Fe₃Pt) lay about as far below.", "r²SCAN can give a metal moments that are too large, or that the real one lacks, and can choose the wrong order."], "structure": {"cell": {"a": 9.03, "b": 13.187, "c": 6.288, "beta": 123.41}, "sites": [["Y", "8f", 0.126, 0.1756, 0.1014], ["Y", "8f", 0.203, 0.437, 0.2717], ["Fe", "4e", 0, 1, 0.25], ["Pd", "4e", 0, 0.6368, 0.25]], "relaxed_in": "r²SCAN", "before_relaxation": {"source": "a calculated one from the Alexandria database", "space_group": "C2/c", "cell": {"a": 8.886, "b": 12.994, "c": 6.217, "beta": 122.45}, "sites": [["Y", "8f", 0.1206, 0.1749, 0.0935], ["Y", "8f", 0.2107, 0.4366, 0.2913], ["Fe", "4e", 0, 0.9978, 0.25], ["Pd", "4e", 0, 0.6356, 0.25]]}}, "values": {"formation_energy_eV_per_atom": -0.206, "energy_above_hull_meV_per_atom": 118, "cohesive_energy_eV_per_atom": 4.41, "band_gap_eV": 0.0, "states_at_fermi_level_per_eV_per_atom": 0.8, "unenhanced_sommerfeld_coefficient_mJ_per_K2_per_mol_of_atoms": 1.88, "density_g_per_cm3": 5.5, "volume_Å3_per_atom": 26.04, "magnetic_order": "antiferromagnetic", "kind_of_order_is_decided_in_this_method": true, "net_moment_μB_per_formula_unit": 0.0, "dimensions_of_bonding": 3, "is_polar": false, "nearest_neighbours_Å": {"Y–Fe": 2.84, "Y–Pd": 2.91}, "neighbours": {"Y1": "2 Fe at 2.95 and 2.96 Å, 2 Pd at 3.01 and 3.09 Å and 8 Y at 3.40 to 3.75 Å", "Y2": "2 Fe at 2.84 and 2.88 Å, 2 Pd at 2.91 and 3.17 Å and 9 Y at 3.40 to 3.75 Å", "Fe": "8 Y at 2.84 to 2.96 Å and 2 Fe at 3.14 Å", "Pd": "8 Y at 2.91 to 3.17 Å"}, "lowest_mixture_of_other_formulas": [{"formula": "Y3Pd", "space_group": "Pnma", "share_of_atoms": 0.667, "formation_energy_eV_per_atom": -0.481, "structure_is_from": "the Materials Project"}, {"formula": "Y6Fe23", "space_group": "Fm-3m", "share_of_atoms": 0.21, "formation_energy_eV_per_atom": -0.017, "structure_is_from": "the Materials Project"}, {"formula": "Y", "share_of_atoms": 0.123}], "energy_above_that_mixture_meV_per_atom": 118}, "notes_on_the_results": {"notes": ["The formation energy is relative to hcp Y (ferromagnetic in r²SCAN, unlike the real metal; the moments lower that metal by about 40 meV per Y atom), ferromagnetic bcc Fe and fcc Pd (ferromagnetic in r²SCAN, unlike the real metal; the moments lower that metal by about 10 meV per Pd atom)."]}, "run_times": {"relaxation_and_ground_state": ["The learned potential PET-OMat, first guess at the structure, which DFT may not use (12 atoms): 10 s on 4 vCPUs (Intel Xeon).", "r²SCAN single point (12 atoms, 36 k-points, spin-polarised): 13 s on 4 vCPUs (AMD EPYC).", "r²SCAN single point, 20 runs: from 11 s (12 atoms, 175 k-points, light settings) to 90 s (24 atoms, 160 k-points, spin-polarised) on 16 vCPUs (AMD EPYC), summing to 16 min.", "r²SCAN relaxation, 2 runs (spin-polarised, 6 steps): 38 s (12 atoms, 120 k-points) and 59 s (24 atoms, 60 k-points) on 16 vCPUs.", "r²SCAN single point, 3 runs (12 atoms, spin-polarised, light settings): from 34 s (120 k-points) to 3.2 min (160 k-points) on 16 vCPUs (AMD EPYC), summing to 4.7 min.", "r²SCAN single point, with its SCF unconverged (12 atoms, 160 k-points, spin-polarised, light settings): 4.2 min on 16 vCPUs (AMD EPYC).", "r²SCAN single point with band energies (24 atoms, 160 k-points, bands at 130 k-points, spin-polarised): 2.9 min on 16 vCPUs (Intel Xeon).", "Together these used 7.8 vCPU-hours."]}}